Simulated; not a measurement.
{"formula": "BiF5", "space_group": "I4/m", "property": "point defect", "of": {"defect": "Sn on Bi's site"}, "method": {"name": "HSE06 supercell at one k-point, with the atoms held where r²SCAN+rVV10 left them after a search in PBEsol, and corrected for its size", "program": "VASP 6.6.1, with our DFT code for the band gap and the permittivities, and pydefect 0.10.1 for the correction", "known_error": "Only two deep acceptors' levels were checked, which were 0.06 and 0.13 eV deeper than measured; it binds localised holes less deeply than our study in r²SCAN, by up to 2 eV in the widest gaps."}, "notes": ["Charges from +1 to −1 were calculated, in a supercell of 60 atoms whose images lie 9.9 Å apart. There, at one mean-value k-point, away from Γ, VASP relaxed ten defect structures with PBEsol, and then, with r²SCAN+rVV10, the best at each charge that the defect held. A relaxation stops, often at its first step in the second functional, once it is predicted to gain under 4 meV more in the first or 8 meV in the second, and that gain is counted. One that runs out of steps may have up to 50 meV left. The size correction (after Kumagai and Oba) uses a static permittivity of 4.3 to 12.9 by axis.", "This Sn has no valence electron left to give once the defect's charge is −1, so at +1 the further holes are on the host's atoms. Only the nearest neighbours are listed, so longer bonds may be left out.", "The remaining notes are on the crystal's structure and ground state.", "The gap of a halide in r²SCAN+rVV10 is typically 25 to 35% too narrow, by our tests."], "caution": "Some of these results are doubtful; see the notes after them.", "values": {"host_band_gap_eV": 4.11, "stable_charges": [1, 0, -1], "transition_levels": [{"charges": "+1/0", "above_valence_band_eV": 1.81, "below_conduction_band_eV": 2.3}, {"charges": "0/-1", "above_valence_band_eV": 1.98, "below_conduction_band_eV": 2.14}]}, "structure": {"cell": {"a": 6.29, "c": 4.26}, "sites": [["Bi", "2a", 0, 0, 0], ["F", "2b", 0, 0, 0.5], ["F", "8h", 0.1019, 0.2955, 0]], "relaxed_in": "r²SCAN+rVV10", "starting_structure": "a measured one from the Crystallography Open Database"}, "ground_state": {"method": "r²SCAN+rVV10", "program": "our DFT code", "energy_above_hull_meV_per_atom": 0, "magnetic_order": "none"}, "notes_on_the_results": {"notes": ["VASP then ran HSE06 on three of the defect's structures and on the perfect cell, with the atoms held. Those are the states that were stable in r²SCAN or might become so, and the hybrid hasn't tested any other charge. The valence-band top is the perfect cell's highest level, moved by r²SCAN's step from its k-point to the true top, and the gap of 4.1 eV is HSE06's by our DFT code. These values leave out spin–orbit coupling, which widens the ground state's gap by 0.04 eV.", "As the Fermi level rises through the gap, the defect's charge goes from +1 to 0, then −1. (+1/0) lies 1.81 eV above the valence-band top and 2.30 eV below the conduction-band bottom. (0/−1) lies 1.98 eV above the valence-band top and 2.14 eV below the conduction-band bottom.", "Counting from the valence-band top, the study from r²SCAN+rVV10's energies, in the same gap, has (+1/0) unsettled at 0.88 eV; (0/−1) at 2.81 eV. That study's energy at a charge of 0 isn't plain r²SCAN's, whose self-interaction tends to spread a carrier. The trapped hole's energy is taken from its orbital, as calculated in the same structure without that carrier.", "At a charge of −1, it has 6 F at 1.94 to 2.13 Å, where Bi had 6 F at 1.97 to 2.13 Å. At a charge of 0, with one unpaired electron and 91% of the atoms' spin on two F, it has 6 F at 1.91 to 2.09 Å, where Bi had 6 F at 1.97 to 2.13 Å. At a charge of +1, it has 6 F at 1.87 to 2.16 Å, where Bi had 6 F at 1.97 to 2.13 Å (of which 2 F are now 2.81 to 2.84 Å away), and lies 1.3 Å off the site, and 4 F atoms have moved 0.6 to 0.8 Å off their sites, and two F have formed a bond of 1.43 Å.", "At a charge of 0, HSE06 leaves a force of 2.3 eV/Å, net of any in the perfect cell, on an atom, so that state might gain up to some tenths of an eV by relaxing. With self-interaction taken out, the study in r²SCAN traps a hole 2.81 eV from the valence-band top, at a charge of 0. Methods can differ by half an eV or more on such a carrier, even on one structure.", "Not every starting structure settled in the search for a distortion that traps a hole at a charge of −1, so a lower state at a charge of 0 may have been missed.", "The charge 0 is stable by only 0.08 eV, which is within this method's error, so it may not be stable at all. In the study in r²SCAN, the last hole at a charge of +1 is bound hardly more deeply, if at all, than one that traps itself in the perfect crystal, which gains 1.24 eV with its self-interaction avoided. So it may belong or pass to the host, and that charge may not be stable. In such a compound of Bi, HSE06's gap may be too wide as well as too narrow, and the levels' depths err with it.", "The remaining notes are on the crystal's structure and ground state.", "Its volume ends 8% smaller than in the measured structure from which it began. The calculation leaves out thermal and zero-point expansion.", "Learned potentials relaxed some other structures of this formula and put them higher, and DFT didn't calculate them, so one may still be lower."]}, "run_times": {"this_property": ["Our DFT code, r²SCAN single point, 2 runs (6 atoms): 6 s (108 k-points) and 7 s (500 k-points) on 4 vCPUs (AMD EPYC).", "Our DFT code, r²SCAN single point with band energies, 3 runs (6 atoms): from 6 s (108 k-points, bands at 16 k-points) to 7 s (7×7×7 k-mesh, bands at 4 k-points) on 4 vCPUs (AMD EPYC), summing to 20 s.", "Our DFT code, HSE06 single point with band energies (6 atoms, 6×6×6 k-mesh, bands at 1 k-point): 26 s on 16 vCPUs (AMD EPYC).", "Our DFT code, r²SCAN DFPT Γ-point phonons, permittivity and Born charges with their ground state (6 atoms, 108 k-points, further k-points of its own for the field's response): 26 s on 4 vCPUs (AMD EPYC).", "pydefect, finite-size charge corrections, 21 runs: 2 to 4 s each on 4 vCPUs (AMD EPYC), summing to 58 s.", "Its runs, timed or not, include those on the perfect crystal, and the semilocal search for the defect's structures."]}}